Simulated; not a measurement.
{"formula": "Cr2AlC", "space_group": "P6_3/mmc", "property": "the elastic constants, and the bulk, shear and Young's moduli, in HSE06+D3", "method": {"name": "small strains in HSE06, starting from the crystal as relaxed in HSE06+D3", "program": "dft", "run_in": "HSE06+D3", "in_general": "The crystal is relaxed in HSE06, with D3 dispersion if its ground state is in HSE06+D3 or has layers, chains or molecules, and strained slightly along each independent direction, in its magnetic order. Each cell's atoms are relaxed on a coarse k-mesh, and r²SCAN's change of stress on a fine one corrects for that, except in magnetic, correlated or nearly gapless insulators. The moduli are Hill's means at 0 K. The DFT code relaxes the crystal and each strained cell's atoms, and gives the stresses. Our own scripts combine them and fit the constants.", "caveats": ["Those differ slightly, which adds to the error of any difference between the runs, and can by itself fail a check."]}, "caution": "Some of these results are doubtful; see the notes after them.", "values": {"bulk_modulus_in_HSE06+D3_in_GPa": 124, "shear_modulus_in_HSE06+D3_in_GPa": 123, "Young's_modulus_in_HSE06+D3_in_GPa": 278}, "structure": {"cell": {"a": 2.831, "c": 12.848}, "sites": [["Cr", "4f", "1/3", "2/3", 0.5882], ["Al", "2c", "1/3", "2/3", 0.25], ["C", "2a", 0, 0, 0]], "relaxed_in": "HSE06+D3", "starting_structure": "a calculated one from the Materials Project"}, "notes_on_the_results": {"notes": ["The DFT code strained the relaxed crystal in HSE06+D3. Its largest moment is 2.04 μB. Its stresses are corrected for a coarse k-mesh by runs of r²SCAN+rVV10. r²SCAN has next to no gap there, so that correction is rough. HSE06 is poor for d metals. In a magnetic alloy or element, HSE06+D3 has several states of the d orbitals, and one of lower symmetry may lie below this one. In our tests in HSE06 one did in four of eight such metals, by 0.04 to 0.21 eV per atom.", "Elastic constants in GPa (atoms relaxed under strains of about 2%, x along a and y in the plane of a and b, averaged over magnetic domains): C₁₁ = 278, C₁₂ = 32.6, C₁₃ = 46.5, C₃₃ = 313, C₄₄ = 123.", "A polycrystal, by Hill's mean: bulk modulus 124 GPa, shear modulus 123 GPa, Young's modulus 278 GPa, Poisson's ratio 0.13.", "The constants are rough, as the moments change abruptly under strain and the different strains' results disagree by up to 25 GPa.", "With 64 k-points on the coarse mesh in place of 32, the bulk and shear moduli are 105 and 118 GPa, and single strains' stiffnesses move by up to 24%.", "Held at the hybrid's lattice and not its own, and with its atoms relaxed, r²SCAN+rVV10 gives a bulk modulus of 172 GPa and a shear modulus of 137 GPa."], "on_the_method": {"caveats": ["The DFT code strained the relaxed crystal in HSE06+D3. Its largest moment is 2.04 μB. Its stresses are corrected for a coarse k-mesh by runs of r²SCAN+rVV10.", "The constants are rough, as the moments change abruptly under strain and the different strains' results disagree by up to 25 GPa.", "With 64 k-points on the coarse mesh in place of 32, the bulk and shear moduli are 105 and 118 GPa, and single strains' stiffnesses move by up to 24%.", "r²SCAN has next to no gap there, so that correction is rough. HSE06 is poor for d metals. In a magnetic alloy or element, HSE06+D3 has several states of the d orbitals, and one of lower symmetry may lie below this one. In our tests in HSE06 one did in four of eight such metals, by 0.04 to 0.21 eV per atom."]}}, "run_times": {"this_calculation": ["r²SCAN+rVV10 relaxation in a fixed cell for the elastic constants, 7 runs (16 atoms, 1,200 k-points, spin-polarised): from 5.0 min to 12 min (both of those: 5 steps) on 16 vCPUs, summing to 59 min.", "HSE06+D3 relaxation in a fixed cell for the elastic constants, 7 runs (16 atoms, 32 k-points, spin-polarised): from 5.5 min (6 steps) to 20 min (7 steps) on 16 vCPUs, summing to 75 min.", "r²SCAN+rVV10 single point for the elastic constants, 10 runs (16 atoms, spin-polarised): from 13 s (32 k-points) to 43 s (64 k-points) on 4 vCPUs (Intel Xeon), summing to 3.8 min.", "r²SCAN+rVV10 single point for the elastic constants, 3 runs (16 atoms, 64 k-points, spin-polarised): 7 to 11 s each on 16 vCPUs, summing to 27 s.", "r²SCAN+rVV10 single point for the elastic constants, 7 runs (16 atoms, 1,200 k-points, spin-polarised): 79 s to 6.6 min each on 16 vCPUs, summing to 22 min.", "HSE06+D3 single point for the elastic constants, 6 runs (16 atoms, 64 k-points, spin-polarised): 2.9 to 6.6 min each on 16 vCPUs, summing to 27 min.", "Together these used 49 vCPU-hours."]}}